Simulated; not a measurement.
{"formula": "CsGdZnTe3", "space_group": "Cmcm", "property": "relaxed structure and ground state", "method": {"name": "B3LYP", "program": "dft", "in_general": "The crystal is relaxed with density functional theory in a plane-wave PAW code, using B3LYP, a hybrid functional that was fitted to molecules, with a fifth of exact exchange, with spin. DFT starts from a learned potential's guess (PET-MAD or PET-OMat) where that lies near the starting structure, and from the starting structure too where the guess goes far. A few collinear magnetic orders are tried wherever a moment survives, and the relaxation keeps the starting symmetry unless such an order lowers it. All this is at 0 K, for perfectly ordered crystals, without zero-point energy, spin–orbit coupling, a Hubbard U or long-range dispersion forces. Here r²SCAN relaxes each crystal first and searches its magnetic orders. B3LYP then relaxes it again on a coarser k-mesh, and its energy is corrected to the usual mesh by the change that r²SCAN shows between the two. In HSE06, where we tested it, that leaves an error of about 2 meV per atom in an insulator, and up to 20 in a metal. Where both functionals give a crystal no moments and a gap of over 0.15 eV, and r²SCAN shows that the coarser mesh displaces its structure, that is corrected in the same way."}, "caution": "Some of these results are doubtful; see the notes after them.", "values": {"volume_Å3_per_atom": 40.37, "density_g_per_cm3": 5.06, "formation_energy_eV_per_atom": -1.344, "band_gap_eV": 2.65, "magnetic_order": "antiferromagnetic", "net_spin_moment_μB_per_formula_unit": 0.0, "largest_atomic_spin_moment_μB": 7.03}, "structure": {"cell": {"a": 4.569, "b": 17.554, "c": 12.08}, "sites": [["Cs", "4c", 0, 0.2547, 0.25], ["Gd", "4a", 0, 0, 0], ["Zn", "4c", 0, 0.5366, 0.25], ["Te", "4c", 0, 0.9421, 0.25], ["Te", "8f", 0, 0.3833, 0.5627]], "relaxed_in": "B3LYP", "starting_structure": "a measured one from the Crystallography Open Database", "before_relaxation": {"space_group": "Cmcm", "cell": {"a": 4.416, "b": 16.715, "c": 11.699}, "sites": [["Cs", "4c", 0, 0.2562, 0.25], ["Gd", "4a", 0, 0, 0], ["Zn", "4c", 0, 0.54, 0.25], ["Te", "4c", 0, 0.9411, 0.25], ["Te", "8f", 0, 0.3762, 0.5584]]}}, "measured": ["Measured at 153 K: a = 4.416 Å, b = 16.715 Å and c = 11.699 Å (Yao et al., Inorganic Chemistry, 2004; COD 4312032). The relaxed volume is 12.2% larger. In the measured cell, the relaxed fractional coordinates put every atom within 0.13 Å of its measured place."], "notes_on_the_results": {"notes": ["Relaxed CsGdZnTe₃: space group Cmcm, 12 atoms in the primitive cell, 40.37 Å³ per atom, 5.06 g/cm³", "Neighbours: Cs has 8 Te (2 at 4.01, 4 at 4.03 and 2 at 4.40 Å). Gd has 6 Te (4 at 3.16 and 2 at 3.19 Å) [GdTe₆ octahedron]. Zn has 4 Te (2 at 2.66 and 2 at 2.82 Å) [ZnTe₄ tetrahedron, angles 108 to 116°]. Te1 has 2 Zn at 2.82 Å (108° apart), 2 Gd at 3.19 Å and 2 Cs at 4.01 Å. Te2 has 1 Zn at 2.66 Å, 2 Gd at 3.16 Å and 3 Cs (2 at 4.03 and 1 at 4.40 Å). The shortest Gd–Zn distance is 3.84 Å.", "Formation energy: −1.344 eV per atom, from bcc Cs (space group Im-3m), ferromagnetic hcp Gd (space group P6_3/mmc), hcp Zn (space group P6_3/mmc) and trigonal Te (space group P3_121).", "Magnetism: antiferromagnetic, with no net moment. Spins are opposed in all of the Gd–Gd pairs at 4.57 Å and in all at 6.04 Å. The spins form alternating (112) layers, 3.6 Å apart. The pairs that Te bridges at over 140° are Gd–Te–Gd at 6.04 Å (143°), all opposed. The moments within atomic spheres, whose radii are about 0.4 of each atom's shortest bond and so grow with it, are Gd ±7.03 μB. r²SCAN searched the magnetic orders from nine collinear starts, and its best with opposed spins was then relaxed in B3LYP, as were parallel spins. In B3LYP it lies 1.3 meV per Gd below them. In r²SCAN itself, the best order with opposed spins lies 2.1 meV per Gd below parallel spins.", "r²SCAN had relaxed the crystal to 37.40 Å³ per atom.", "Band gap (B3LYP): 2.65 eV on the run's own k-mesh. The search for edges between its points didn't find this state of the orbitals again, so the gap may be smaller."], "on_the_method": {"caveats": ["The search for edges between its points didn't find this state of the orbitals again, so the gap may be smaller."]}}, "run_times": {"this_calculation": ["r²SCAN single point, 13 runs (spin-polarised): from 14 s (12 atoms, 16 k-points) to 78 s (24 atoms, 12 k-points, light settings) on 4 vCPUs, summing to 8.2 min.", "r²SCAN single point, 4 runs (spin-polarised): from 7 s (24 atoms, 12 k-points, light settings) to 19 s (24 atoms, 48 k-points) on 16 vCPUs, summing to 51 s.", "r²SCAN relaxation, 4 runs (spin-polarised): from 14 s (12 atoms, 120 k-points, 2 steps) to 44 s (24 atoms, 72 k-points, 2 steps) on 16 vCPUs, summing to 1.8 min.", "B3LYP single point (24 atoms, 8 k-points, spin-polarised): 64 s on 32 vCPUs (Intel Xeon).", "B3LYP single point (12 atoms, 16 k-points, spin-polarised): 31 s on 16 vCPUs (AMD EPYC).", "PBEsol+U single point, 2 runs (spin-polarised): 23 s (24 atoms, 4 k-points) and 27 s (12 atoms, 10 k-points) on 4 vCPUs (Intel Xeon).", "B3LYP single point (24 atoms, 8 k-points, spin-polarised): 14 min on 32 vCPUs (Intel Xeon).", "B3LYP single point (12 atoms, 16 k-points, spin-polarised): 1.8 min on 16 vCPUs (AMD EPYC).", "B3LYP relaxation (24 atoms, 8 k-points, spin-polarised, 7 steps): 7.8 min on 32 vCPUs (Intel Xeon).", "B3LYP relaxation (12 atoms, 16 k-points, spin-polarised, 7 steps): 2.7 min on 16 vCPUs (AMD EPYC).", "r²SCAN single point with band energies, 2 runs (24 atoms, 48 k-points, spin-polarised): 70 s (bands at 54 k-points) and 6.9 min (bands at 39 k-points) on 16 vCPUs.", "B3LYP single point with band energies (24 atoms, 6 k-points, bands at 3 k-points, spin-polarised): 82 s on 32 vCPUs (AMD EPYC).", "Together these used 18 vCPU-hours."]}}